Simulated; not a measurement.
{"formula": "Cu4Hf7S16", "space_group": "R3m", "property": "spin–orbit splittings at the band edges", "method": {"name": "r²SCAN with spin–orbit coupling", "program": "dft", "known_error": "In our tests on 11 semiconductors with no atom heavier than tellurium, r²SCAN's split-off energies were typically 5% under the measured ones (in Carrier and Wei, arXiv:cond-mat/0403409), while its gaps are usually too narrow, and its spin splittings have had only one test against measurement (Sakano et al., arXiv:1205.3005)."}, "notes": ["The bands, and so the gap, were made self-consistent with spin–orbit coupling, with no atom moved.", "The remaining notes are on the crystal's structure and ground state.", "r²SCAN puts Cu's and Ag's filled d levels too high, so such a compound's gap is typically 0.6 to 1.1 eV too narrow, and can close."], "values": {"r²SCAN_gap_without_the_coupling_eV": 0.55, "r²SCAN_gap_with_the_coupling_eV": 0.54, "valence_top_at": "Γ", "conduction_bottom_at": "Γ", "valence_spin_splitting_meV": 0, "valence_spin_splitting_coefficient_α_eV_Å": "under 0.05", "conduction_spin_splitting_meV": 0, "conduction_spin_splitting_coefficient_α_eV_Å": "under 0.05"}, "structure": {"cell": {"a": 7.366, "c": 35.621}, "sites": [["Cu", "3a", 0, 0, 0], ["Cu", "3a", 0, 0, 0.1188], ["Cu", "3a", 0, 0, 0.287], ["Cu", "3a", 0, 0, 0.6202], ["Hf", "3a", 0, 0, 0.81], ["Hf", "9b", 0.1614, 0.8386, 0.3892], ["Hf", "9b", 0.1675, 0.8325, 0.8927], ["S", "3a", 0, 0, 0.1845], ["S", "3a", 0, 0, 0.4305], ["S", "3a", 0, 0, 0.6841], ["S", "3a", 0, 0, 0.9334], ["S", "9b", 0.1601, 0.8399, 0.7656], ["S", "9b", 0.1677, 0.8323, 0.2634], ["S", "9b", 0.1705, 0.8295, 0.0176], ["S", "9b", 0.1742, 0.8258, 0.5175]], "relaxed_in": "r²SCAN", "starting_structure": "a guess, made by putting other elements into another crystal's structure, and relaxing or resizing it with learned potentials"}, "ground_state": {"method": "r²SCAN", "program": "dft", "energy_above_hull_meV_per_atom": 0, "magnetic_order": "none"}, "notes_on_the_results": {"notes": ["Without the coupling, neither edge is a threefold level that lies clear of the other bands, so no split-off energy is given.", "Spins at the valence edge: the band's two branches lie within 1 meV of each other. Near Γ they have no splitting that is linear in k, or one with a coefficient under 0.05 eV Å. The fit gives about 0.010, which is too small to be resolved here.", "Spins at the conduction edge: the band's two branches lie within 1 meV of each other. Near Γ they have no splitting that is linear in k, or one with a coefficient under 0.05 eV Å."]}, "run_times": {"this_property": ["r²SCAN+SOC single point with band energies (27 atoms, 32 k-points, with a search for the band edges over many further k-points): 2.7 min on 16 vCPUs (AMD EPYC)."]}}